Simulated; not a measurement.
{"material": "amorphous SiO₂/largely crystalline HfO₂ with an oxide layer of 75% Dy and 25% Gd", "family": "dipole layers between amorphous silica and largely crystalline hafnia", "design": {"dopant": "Gd", "codopant": "Dy", "share": 75}, "added_cations_1e14_per_cm2": {"Dy": 5.44, "Gd": 1.81}, "method": "Learned potentials made this structure. NEP89 quenched the two films, and PET-MAD relaxed them, and then, with every mass set to 25 u, melted the middle of the stack at 5000 K, held it at 3200 K for 4.5 ps, cooled it to 1400 K in 9 ps and then to 100 K, and relaxed it. r²SCAN in VASP at 420 eV (PAW, Γ point, dipole correction) then relaxed it for up to 12 steps, towards 0.12 eV/Å. Atoms tagged 0 stayed where the potentials put them, and those tagged 2 moved as one body. A threshold shift is the vacuum step of a blank, which is the same stack with a layer of HfO₂, less this stack's. The learned potential is poor for open 4f shells, so it melted Y in place of Dy, and only the DFT relaxation tells the two apart. There Dy is trivalent, with its 4f electrons held in the core, so their levels are left out of the gap. The learned potential is poor for open 4f shells, so it melted Y in place of Gd, and only the DFT relaxation tells the two apart. There Gd is trivalent, with its 4f electrons held in the core, so their levels are left out of the gap. Our DFT code has no PAW file of Eu, Gd or Yb with 4f in the core, so VASP calculated these cells. The undoped ones are our DFT code's.", "check_against_measurements": "This method missed its check: for six elements, differences between mean shifts were 0.32 V off, where 0.25 was allowed and predicting no change gives 0.44. That supports a large change's direction, and not its size. The other quantities are unchecked. Measured with Dy alone, in other stacks: about −0.25 V from a 1 nm cap, of which an unknown share reached the interface (Van Elshocht et al., Journal of Vacuum Science and Technology B 27, 209, 2009). Measured with Gd alone, in other stacks: about −0.35 V from a cap of unknown dose, though +0.11 V without the gate's silicon overlayer (Caraveo-Frescas et al., Applied Physics Letters, 2012).", "limits": "There is no silicon channel, gate metal or fixed charge, and the layer was put at the interface by hand. The potentials have no explicit long-range electrostatics. PET-MAD's energies favour large dipoles more than r²SCAN's do, so it probably exaggerates differences between layers. The slab's free faces can set its gap. The melt's height is fixed by an assumed volume for each oxide, which the added thickness mostly repeats.", "note": "This is one small glass. Its step scatters from glass to glass by 0.6 to 1.2 V, depending on the layer, so only the mean of many is a prediction. A state's shares are of its weight inside VASP's PAW spheres, and another division would give other shares.", "caution": "Some of these results are doubtful; see the notes after them.", "zero_of_the_shifts": "The blank only adds HfO₂ to HfO₂, which should shift nothing, yet its vacuum step lies 0.26 ± 0.05 V from that of the stack with no layer, for an unknown cause. So the zero of these shifts is unsure by about that much, and those from the blank were mostly more negative than the measured ones.", "threshold_shift_of_all_cells_V": {"mean": -0.451, "standard_error": 0.075, "cells": 128, "mean_from_the_stack_with_no_layer": -0.186}, "r2SCAN": {"vacuum_step_hafnia_less_silica_eV": -0.467, "slab_gap_eV": 3.615, "highest_filled_state_shares": {"Si": 0.0, "O": 0.92, "Hf": 0.07, "Gd": 0.0, "Dy": 0.0}, "lowest_empty_state_shares": {"Si": 0.01, "O": 0.26, "Hf": 0.51, "Gd": 0.02, "Dy": 0.21}, "threshold_shift_V": -0.8, "largest_force_left_eV_per_angstrom": 0.12, "dopants": {"Dy": {"effective_coordination_number": 5.1, "oxygen_bond_angstrom": 2.257, "share_of_its_oxygens_on_Si": 0.44, "share_of_its_oxygens_on_Hf": 0.63}, "Gd": {"effective_coordination_number": 5.23, "oxygen_bond_angstrom": 2.306, "share_of_its_oxygens_on_Si": 0.6, "share_of_its_oxygens_on_Hf": 0.4}}, "Si_O_Si_bridges": 42, "oxygens_on_one_Si": 12, "O_O_bonds": 0}, "structure_from_the_learned_potentials": {"cell_angstrom": [10.5, 10.5, 29.0], "elements": "Si O Si O O O O O O Si O O Si O O O Si O O O Si O O O Si O O O O O Si O Si Si Si Si Si Si O O O O O Si Si O O O Si O O Si O Si Si O O Si O Si O O O O Si O O O O O Si O O O O Hf O O O O Hf O O Hf O Hf Hf O O O O O Hf O Hf O Hf O Hf Hf Hf O Hf O Hf O Hf O Hf O O Hf O O Hf O Hf O O O O O O Hf Hf Hf Hf O O O O Hf O O O O O O O O O Hf O O O O O Gd O Dy O O Gd Dy O O Dy Dy O Dy O O Dy O", "tags": "11010110011110111000000011111010111100011100100100101001100110111001000112222112122212121111211211121212221122211211221112111221122222221111221211111111111111111111", "positions_angstrom": [[8.236, 6.456, 14.469], [3.815, 4.518, 15.035], [9.562, 9.841, 6.41], [10.494, 6.03, 10.92], [8.583, 8.67, 5.802], [10.305, 4.089, 12.753], [1.698, 1.83, 12.17], [3.155, 3.699, 7.965], [9.185, 4.072, 5.705], [3.954, 4.894, 11.322], [1.983, 0.234, 9.866], [0.422, 8.364, 12.095], [7.699, 7.513, 9.514], [2.905, 9.26, 7.698], [3.515, 8.838, 10.576], [6.412, 3.375, 10.15], [2.427, 9.232, 9.369], [1.441, 1.63, 7.4], [7.373, 2.01, 5.884], [2.531, 6.176, 7.415], [7.741, 3.559, 6.336], [5.068, 5.57, 7.694], [2.299, 7.861, 5.474], [6.284, 1.317, 8.156], [2.349, 0.885, 13.352], [1.269, 2.738, 9.706], [9.178, 7.957, 9.942], [5.553, 5.376, 11.515], [5.78, 0.326, 10.888], [8.574, 0.166, 7.427], [6.474, 9.47, 11.368], [7.752, 3.458, 7.992], [3.811, 9.074, 12.181], [7.147, 2.388, 9.032], [6.864, 4.905, 10.682], [8.638, 0.867, 11.241], [7.122, 0.737, 6.9], [2.515, 6.272, 5.797], [0.587, 4.054, 7.42], [10.234, 0.797, 11.058], [6.13, 2.649, 14.108], [3.513, 5.455, 9.851], [2.121, 0.061, 5.496], [1.067, 1.28, 5.832], [9.574, 5.326, 12.051], [4.037, 5.784, 5.32], [10.129, 0.573, 5.497], [1.236, 8.139, 9.567], [3.575, 5.255, 8.249], [0.416, 9.106, 6.922], [8.113, 4.671, 11.67], [7.108, 8.424, 6.501], [9.158, 6.516, 13.1], [5.492, 5.781, 6.134], [1.964, 9.177, 6.371], [6.574, 8.17, 10.44], [5.42, 8.851, 12.515], [1.657, 3.068, 8.137], [7.347, 8.009, 8.06], [1.171, 1.401, 10.642], [7.399, 5.907, 9.558], [6.373, 9.893, 6.341], [3.131, 5.55, 12.545], [3.919, 3.309, 11.56], [0.118, 7.684, 10.684], [0.985, 2.749, 5.122], [1.237, 5.369, 5.249], [8.221, 1.516, 9.816], [6.233, 7.219, 5.868], [6.572, 4.59, 5.808], [0.334, 4.105, 5.82], [8.032, 9.903, 11.667], [0.826, 8.952, 16.369], [2.432, 8.31, 22.057], [0.669, 3.377, 23.872], [4.181, 7.196, 22.344], [5.926, 5.79, 21.858], [1.214, 9.484, 19.373], [4.174, 9.961, 19.05], [7.685, 0.57, 23.809], [6.11, 0.026, 19.69], [4.177, 3.381, 23.87], [0.675, 0.568, 23.815], [4.175, 1.946, 22.346], [8.772, 1.106, 15.657], [0.681, 7.194, 22.35], [9.474, 5.774, 19.764], [7.673, 3.379, 23.868], [6.772, 4.37, 19.346], [9.241, 3.302, 17.419], [9.322, 8.816, 18.443], [8.577, 4.935, 15.07], [9.423, 4.529, 23.445], [9.554, 0.989, 18.4], [5.986, 6.137, 19.728], [2.419, 0.533, 21.86], [9.726, 10.179, 19.897], [0.348, 7.09, 20.128], [5.272, 3.188, 18.733], [2.423, 4.528, 23.445], [2.52, 0.584, 19.591], [5.925, 3.061, 22.05], [0.616, 7.894, 18.123], [4.173, 5.82, 23.812], [0.671, 1.943, 22.343], [4.187, 8.629, 23.872], [4.659, 2.787, 15.438], [10.455, 4.106, 19.938], [5.926, 4.53, 23.439], [7.68, 8.629, 23.87], [5.931, 8.313, 22.049], [3.116, 5.147, 17.026], [0.71, 1.486, 20.261], [9.424, 5.789, 21.864], [0.317, 2.766, 18.623], [6.851, 10.308, 17.648], [9.434, 9.782, 23.441], [9.434, 8.311, 22.057], [1.751, 1.344, 17.882], [0.281, 2.998, 15.122], [7.784, 9.798, 20.268], [0.686, 8.626, 23.878], [6.146, 7.408, 18.124], [10.304, 4.778, 16.252], [7.851, 1.603, 17.377], [7.676, 1.945, 22.339], [5.934, 9.778, 23.44], [7.792, 6.859, 20.25], [4.35, 7.231, 20.234], [5.928, 0.536, 21.858], [7.672, 5.822, 23.817], [7.681, 7.196, 22.344], [4.178, 0.57, 23.814], [2.422, 3.057, 22.06], [9.429, 0.536, 21.854], [2.417, 5.785, 21.862], [2.202, 6.726, 17.994], [3.996, 6.857, 16.177], [4.148, 1.946, 20.044], [3.07, 1.954, 14.375], [0.675, 5.818, 23.822], [2.432, 9.779, 23.446], [6.828, 1.806, 19.342], [9.423, 3.064, 22.052], [3.58, 0.158, 12.588], [6.66, 6.642, 14.374], [8.027, 1.865, 12.346], [4.527, 6.595, 14.132], [3.066, 8.19, 13.318], [1.818, 3.993, 13.652], [9.795, 6.227, 17.733], [8.935, 7.627, 15.351], [0.841, 8.031, 14.183], [7.758, 8.347, 17.129], [4.46, 5.126, 18.539], [1.292, 10.478, 14.142], [0.472, 0.66, 16.116], [5.605, 2.068, 12.053], [6.211, 2.68, 16.881], [8.655, 2.835, 14.153], [1.33, 4.168, 17.463], [1.128, 5.766, 15.028], [4.024, 7.93, 18.206], [3.801, 3.105, 17.243]]}, "structure_after_r2SCAN": {"cell_angstrom": [10.5, 10.5, 29.0], "elements": "Si O Si O O O O O O Si O O Si O O O Si O O O Si O O O Si O O O O O Si O Si Si Si Si Si Si O O O O O Si Si O O O Si O O Si O Si Si O O Si O Si O O O O Si O O O O O Si O O O O Hf O O O O Hf O O Hf O Hf Hf O O O O O Hf O Hf O Hf O Hf Hf Hf O Hf O Hf O Hf O Hf O O Hf O O Hf O Hf O O O O O O Hf Hf Hf Hf O O O O Hf O O O O O O O O O Hf O O O O O Gd O Dy O O Gd Dy O O Dy Dy O Dy O O Dy O", "tags": "11010110011110111000000011111010111100011100100100101001100110111001000112222112122212121111211211121212221122211211221112111221122222221111221211111111111111111111", "positions_angstrom": [[8.385, 6.645, 14.308], [3.974, 4.733, 14.956], [9.562, 9.841, 6.41], [10.602, 6.087, 10.792], [8.583, 8.67, 5.802], [10.449, 4.18, 12.649], [1.845, 1.954, 12.104], [3.155, 3.699, 7.965], [9.185, 4.072, 5.705], [4.056, 4.967, 11.277], [1.997, 0.285, 9.85], [0.476, 8.492, 11.967], [7.776, 7.516, 9.492], [2.905, 9.26, 7.698], [3.622, 8.968, 10.515], [6.478, 3.374, 10.154], [2.481, 9.296, 9.349], [1.441, 1.63, 7.4], [7.373, 2.01, 5.884], [2.531, 6.176, 7.415], [7.741, 3.559, 6.336], [5.068, 5.57, 7.694], [2.299, 7.861, 5.474], [6.284, 1.317, 8.156], [2.545, 1.075, 13.292], [1.261, 2.789, 9.693], [9.261, 8.0, 9.835], [5.659, 5.432, 11.45], [5.925, 0.362, 10.841], [8.574, 0.166, 7.427], [6.6, 9.506, 11.35], [7.752, 3.458, 7.992], [3.922, 9.225, 12.108], [7.18, 2.368, 9.038], [6.967, 4.904, 10.648], [8.701, 0.919, 11.243], [7.122, 0.737, 6.9], [2.515, 6.272, 5.797], [0.587, 4.054, 7.42], [10.302, 0.898, 11.128], [6.264, 2.88, 14.023], [3.549, 5.506, 9.829], [2.121, 0.061, 5.496], [1.067, 1.28, 5.832], [9.693, 5.39, 11.932], [4.037, 5.784, 5.32], [10.129, 0.573, 5.497], [1.336, 8.166, 9.507], [3.575, 5.255, 8.249], [0.416, 9.106, 6.922], [8.238, 4.669, 11.611], [7.108, 8.424, 6.501], [9.241, 6.62, 12.904], [5.492, 5.781, 6.134], [1.964, 9.177, 6.371], [6.695, 8.17, 10.473], [5.512, 8.933, 12.488], [1.657, 3.068, 8.137], [7.347, 8.009, 8.06], [1.224, 1.468, 10.646], [7.507, 5.907, 9.523], [6.373, 9.893, 6.341], [3.241, 5.671, 12.464], [4.024, 3.384, 11.506], [0.193, 7.742, 10.596], [0.985, 2.749, 5.122], [1.237, 5.369, 5.249], [8.301, 1.518, 9.783], [6.233, 7.219, 5.868], [6.572, 4.59, 5.808], [0.334, 4.105, 5.82], [8.148, 9.934, 11.678], [0.986, 9.209, 16.227], [2.715, 8.676, 21.814], [0.952, 3.743, 23.63], [4.464, 7.563, 22.101], [6.209, 6.156, 21.615], [1.48, 9.816, 19.17], [4.43, 10.306, 18.839], [7.968, 0.936, 23.566], [6.35, 0.39, 19.499], [4.46, 3.747, 23.628], [0.958, 0.934, 23.572], [4.457, 2.312, 22.103], [8.957, 1.367, 15.53], [0.964, 7.56, 22.108], [9.703, 6.067, 19.56], [7.955, 3.746, 23.625], [7.134, 4.758, 19.122], [9.461, 3.613, 17.281], [9.575, 9.126, 18.267], [8.748, 5.151, 14.951], [9.706, 4.895, 23.203], [9.822, 1.299, 18.204], [6.286, 6.505, 19.503], [2.702, 0.899, 21.618], [9.981, 10.486, 19.699], [0.577, 7.407, 19.92], [5.602, 3.55, 18.59], [2.706, 4.895, 23.203], [2.79, 0.908, 19.389], [6.207, 3.427, 21.808], [0.877, 8.18, 17.989], [4.456, 6.186, 23.569], [0.954, 2.309, 22.101], [4.47, 8.995, 23.629], [4.837, 3.035, 15.38], [10.736, 4.437, 19.711], [6.209, 4.896, 23.197], [7.963, 8.995, 23.627], [6.214, 8.679, 21.806], [3.37, 5.44, 16.945], [0.999, 1.836, 20.041], [9.707, 6.155, 21.622], [0.581, 3.075, 18.426], [7.069, 10.665, 17.48], [9.717, 10.148, 23.198], [9.717, 8.677, 21.814], [2.007, 1.644, 17.674], [0.459, 3.226, 15.038], [8.036, 10.166, 20.04], [0.968, 8.992, 23.635], [6.416, 7.749, 17.883], [10.483, 5.051, 16.107], [8.1, 1.946, 17.244], [7.959, 2.311, 22.097], [6.216, 10.145, 23.198], [8.073, 7.241, 20.024], [4.661, 7.617, 20.001], [6.211, 0.903, 21.615], [7.955, 6.188, 23.575], [7.963, 7.562, 22.102], [4.46, 0.936, 23.571], [2.705, 3.423, 21.818], [9.712, 0.902, 21.611], [2.7, 6.151, 21.619], [2.479, 7.043, 17.856], [4.221, 7.098, 16.035], [4.46, 2.257, 19.848], [3.282, 2.149, 14.292], [0.958, 6.184, 23.58], [2.715, 10.145, 23.203], [7.131, 2.163, 19.179], [9.706, 3.43, 21.809], [3.776, 0.326, 12.527], [6.819, 6.826, 14.196], [8.068, 1.92, 12.326], [4.677, 6.779, 13.973], [3.138, 8.366, 13.218], [1.947, 4.169, 13.599], [10.073, 6.534, 17.547], [9.11, 7.85, 15.131], [0.942, 8.225, 14.081], [8.022, 8.727, 16.929], [4.754, 5.455, 18.418], [1.476, 10.683, 14.064], [0.651, 0.906, 16.006], [5.642, 2.091, 12.07], [6.472, 3.033, 16.739], [8.797, 3.038, 14.024], [1.571, 4.475, 17.256], [1.249, 5.989, 14.815], [4.293, 8.278, 17.997], [4.072, 3.407, 17.193]]}, "notes_on_the_results": {"known_limit": "Where our DFT code holds a lanthanide's 4f shell in the core, it uses pslibrary's PAW files with an added f projector. That projector was set by agreement with VASP, so a repeat in VASP isn't wholly independent. "}, "run_times": ["melt and quench of 2 cells with the learned potential PET-MAD, 64 runs (164 atoms): 3,601 to 6,739 s each on 4 vCPUs (AMD EPYC).", "r²SCAN relaxation in VASP, 128 runs (164 atoms): 1,107 to 6,938 s each on 16 vCPUs (AMD EPYC, Intel Xeon).", "HSE06 single point in VASP, 4 runs (164 atoms): 1,391 to 2,169 s each on 16 vCPUs (AMD EPYC, Intel Xeon)."]}